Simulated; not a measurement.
{"material": "PtBi on β-Ga₂O₃(100)", "family": "contacts to zinc oxide and gallium oxide", "design": {"semiconductor": "beta-Ga2O3", "face": "(100)", "contact": "PtBi"}, "name": "PtBi on β-Ga₂O₃(100)", "semiconductor": "beta-Ga2O3", "semiconductor_face": "(100)", "contact": "PtBi", "contact_structure": "relaxed from COD 9008911", "contact_space_group": "P6_3/mmc", "spin": "none, so any magnetic order is left out", "terminating_element": null, "segregated_element": null, "method": "Periodic cells of alternating semiconductor and contact, each with two interfaces and its own orientation of the contact, which takes the strain. The learned potential PET-MAD chose each cell's endings and arrangement. The DFT code then relaxed all but the semiconductor's middle in r²SCAN (PAW, 480 eV). A barrier joins r²SCAN's Fermi level to the bulk's HSE06 band edges through the electrostatic potential in that middle. It and the interface energy are means of the cell's two interfaces. The interface energy is against the bulk semiconductor and the strained contact, whose strain energy is the learned potential's, at the chemical potentials given, which are in the middle of any range that is left free, and against the pure element for any added atoms. That with no reservoir has each cell at the potentials that favour it least, of those that the two crystals allow. A relaxation has settled once its forces are under 0.12 eV/Å and the next step promises under 0.03 eV, or once they are under 0.35 eV/Å and two steps have gained under 0.03 eV.", "check_against_measurements": {"summary": "This method failed its comparison with measurements on such contacts. Against published electron barriers of 28 contacts on ZnO and β-Ga₂O₃, it was 0.57 eV off (root mean square), and 0.28 eV too low on average. The difference between two contacts was 0.75 eV off, which is worse than the 0.25 eV of predicting none, as it makes barriers vary with the metal far more than measured ones do. Compounds and interface energies are unchecked. That comparison came before the search was made to favour stoichiometric faces, and a rerun of most of its cases was still worse than predicting none. The calculated gaps of ZnO and β-Ga₂O₃ are only 2.50 and 4.19 eV, against a measured 3.35 (as quoted in Allen's thesis, University of Canterbury, 2008) and 4.88 (as quoted by Mock et al., Physical Review B 96, 245205, 2017), so hole barriers are probably too low. So these values are this method's, and aren't known to be a real contact's.", "properties": {}}, "notes": ["with one cell, the barrier is that of the arrangement found, and another search could give a different one", "every interface is clean and at 0 K; the search lets the outer 3 to 4 Å of each crystal mix, which for a reactive metal can take up most or all of the contact, as that may be only 11 Å thick", "the search is short and can miss the lowest arrangement, and the barriers have no image lowering or band bending", "the k-mesh is shifted to leave out the zone's centre, so states at a band's very edge aren't sampled; a negative barrier means that the Fermi level lies in the band, and its size is rough", "in choosing the cells, any more or less O than a stoichiometric face has was priced at whichever end of the semiconductor's range of chemical potentials favours it least"], "caution": "Some of these results are doubtful; see the notes after them.", "electron_barrier_eV": 0.63, "hole_barrier_eV": 3.56, "hse06_band_gap_eV": 4.19, "interface_energy_J_per_m2": 1.06, "interface_energy_with_no_reservoir_J_per_m2": 1.23, "values_are": "means over the cells", "cells_without_a_result": 0, "barrier_standard_error_eV": 0.27, "barrier_standard_error_is": "from the 0.27 eV by which such a contact's cells usually scatter", "chemical_potentials_against_the_elements_eV": {"Ga": -2.61, "O": -1.74, "Pt": -0.28, "Bi": -0.28}, "cells": [{"contact_face": "(10-10)", "contact_strains_percent": [4.7, 4.1], "area_angstrom2": 52.9, "formula": "Bi16Ga48O72Pt12", "electron_barrier_eV": 0.63, "hole_barrier_eV": 3.56, "interface_energy_J_per_m2": 1.06, "k_mesh": [6, 4, 1], "largest_force_eV_per_angstrom": 0.054, "relaxation_settled": true, "thickest_mixed_layer_angstrom": 0.0, "contact_atoms": 28, "contact_atoms_over_3.6_angstrom_from_the_semiconductors": 24, "structure_from_the_learned_potential": {"lattice_angstrom": [[0.0, 5.808, 0.0], [-9.115, 0.0, 0.0], [-2.974, 1.324, 39.837]], "species": ["Pt", "Pt", "Pt", "Pt", "Bi", "Bi", "Bi", "Bi", "O", "O", "O", "O", "O", "O", "Ga", "Ga", "Ga", "Ga", "Ga", "Ga", "O", "O", "O", "O", "O", "O", "Ga", "Ga", "Ga", "Ga", "Ga", "Ga", "O", "O", "O", "O", "O", "O", "O", "O", "O", "O", "O", "O", "Ga", "Ga", "Ga", "Ga", "Ga", "Ga", "O", "O", "O", "O", "O", "O", "Ga", "Ga", "Ga", "Ga", "Ga", "Ga", "O", "O", "O", "O", "O", "O", "O", "O", "O", "O", "O", "O", "Ga", "Ga", "Ga", "Ga", "Ga", "Ga", "O", "O", "O", "O", "O", "O", "Ga", "Ga", "Ga", "Ga", "Ga", "Ga", "O", "O", "O", "O", "O", "O", "O", "O", "O", "O", "O", "O", "Ga", "Ga", "Ga", "Ga", "Ga", "Ga", "O", "O", "O", "O", "O", "O", "Ga", "Ga", "Ga", "Ga", "Ga", "Ga", "O", "O", "O", "O", "O", "O", "Bi", "Bi", "Bi", "Bi", "Pt", "Pt", "Pt", "Pt", "Bi", "Bi", "Bi", "Bi", "Pt", "Pt", "Pt", "Pt", "Bi", "Bi", "Bi", "Bi"], "cartesian_positions_angstrom": [[-2.252, 4.422, -16.288], [-6.846, 4.419, -16.29], [-6.846, 1.452, -16.286], [-2.249, 1.454, -16.284], [-9.1, 0.032, -15.117], [-4.548, 0.03, -15.097], [-2.952, 2.94, -14.043], [-6.138, 2.937, -14.042], [-4.557, 1.682, -11.013], [-7.604, 1.683, -11.008], [-1.51, 1.683, -11.008], [-7.606, 4.208, -10.985], [-4.558, 4.209, -10.99], [-1.511, 4.208, -10.985], [-6.084, 2.943, -10.713], [-3.034, 2.943, -10.713], [-9.116, 2.943, -10.697], [-7.597, 0.047, -10.086], [-4.556, 0.047, -10.087], [-1.515, 0.047, -10.086], [-6.076, 0.06, -9.041], [-3.036, 0.061, -9.041], [-9.114, 0.059, -9.035], [-6.077, 2.913, -8.83], [-3.036, 2.913, -8.83], [-9.114, 2.914, -8.818], [-4.557, 2.948, -7.798], [-1.521, 2.948, -7.79], [-7.593, 2.948, -7.79], [-6.076, 5.768, -7.062], [-3.038, 5.767, -7.063], [0.0, 5.767, -7.061], [-4.557, 4.568, -6.975], [-7.594, 4.569, -6.969], [-1.519, 4.569, -6.969], [-4.557, 1.345, -6.88], [-1.52, 1.344, -6.877], [-7.594, 1.344, -6.877], [-3.039, 0.158, -5.056], [0.0, 0.158, -5.055], [-6.075, 0.158, -5.056], [-3.038, 2.77, -4.931], [0.0, 2.77, -4.931], [-6.076, 2.77, -4.931], [-1.519, 1.561, -4.864], [-7.596, 1.561, -4.864], [-4.557, 1.561, -4.864], [-3.038, 4.38, -4.054], [0.0, 4.38, -4.054], [-6.076, 4.38, -4.054], [-1.519, 4.423, -3.02], [-7.596, 4.423, -3.02], [-4.557, 4.423, -3.02], [-1.519, 1.426, -2.931], [-7.596, 1.426, -2.931], [-4.557, 1.426, -2.931], [0.0, 1.469, -1.897], [-6.076, 1.469, -1.897], [-3.038, 1.469, -1.897], [-1.519, 4.288, -1.087], [-7.596, 4.288, -1.087], [-4.557, 4.288, -1.087], [0.0, 3.079, -1.02], [-6.076, 3.079, -1.02], [-3.038, 3.079, -1.02], [0.0, 5.69, -0.913], [-6.076, 5.69, -0.913], [-3.038, 5.69, -0.913], [-1.519, 4.504, 0.913], [-7.596, 4.504, 0.913], [-4.557, 4.504, 0.913], [-1.519, 1.308, 1.02], [-7.596, 1.308, 1.02], [-4.557, 1.308, 1.02], [0.0, 0.099, 1.087], [-6.076, 0.099, 1.087], [-3.038, 0.099, 1.087], [-1.519, 2.918, 1.897], [-7.596, 2.918, 1.897], [-4.557, 2.918, 1.897], [0.0, 2.961, 2.931], [-6.076, 2.961, 2.931], [-3.038, 2.961, 2.931], [0.0, 5.772, 3.02], [-6.076, 5.772, 3.02], [-3.038, 5.772, 3.02], [-7.596, 0.006, 4.054], [-4.557, 0.006, 4.054], [-1.519, 0.006, 4.054], [0.0, 2.826, 4.864], [-6.076, 2.826, 4.864], [-3.038, 2.826, 4.864], [-7.596, 1.616, 4.931], [-4.557, 1.616, 4.931], [-1.519, 1.616, 4.931], [-7.596, 4.229, 5.057], [-4.557, 4.229, 5.057], [-1.52, 4.229, 5.057], [-6.076, 3.041, 6.878], [-0.001, 3.041, 6.878], [-3.038, 3.04, 6.881], [-6.077, 5.624, 6.972], [-0.002, 5.624, 6.971], [-3.04, 5.624, 6.976], [-7.598, 4.427, 7.062], [-1.521, 4.426, 7.063], [-4.559, 4.426, 7.064], [-6.073, 1.438, 7.791], [-0.0, 1.438, 7.79], [-3.037, 1.438, 7.797], [-7.595, 1.47, 8.818], [-1.516, 1.47, 8.828], [-4.557, 1.47, 8.829], [-7.598, 4.324, 9.037], [-1.521, 4.322, 9.043], [-4.56, 4.322, 9.043], [-9.114, 4.339, 10.088], [-6.08, 4.34, 10.088], [-3.04, 4.34, 10.09], [-7.596, 1.445, 10.698], [-1.517, 1.444, 10.71], [-4.564, 1.445, 10.713], [-6.084, 0.179, 10.985], [-9.106, 0.18, 10.984], [-3.038, 0.177, 10.995], [-9.111, 2.702, 11.008], [-6.086, 2.703, 11.009], [-3.041, 2.704, 11.015], [-1.357, 1.364, 14.069], [-4.537, 1.361, 14.066], [-2.956, 4.264, 15.132], [-7.51, 4.262, 15.15], [-5.255, 2.841, 16.312], [-0.661, 5.685, 16.313], [-0.657, 2.841, 16.316], [-5.261, 5.688, 16.311], [-7.514, 1.359, 17.368], [-2.957, 1.358, 17.492], [-0.642, 4.264, 18.788], [-5.279, 4.264, 18.787], [-2.96, 2.841, 19.938], [-7.518, 2.782, 19.92], [-2.966, 5.688, 19.941], [-7.522, 5.745, 19.923], [-0.722, 1.358, 21.072], [-5.198, 1.36, 21.074], [-2.964, 4.26, 22.495], [-7.52, 4.258, 22.367]]}, "structure_relaxed_in_r2scan": {"lattice_angstrom": [[0.0, 5.808, 0.0], [-9.115, 0.0, 0.0], [-2.972, 1.318, 39.83]], "species": ["Pt", "Pt", "Pt", "Pt", "Bi", "Bi", "Bi", "Bi", "O", "O", "O", "O", "O", "O", "Ga", "Ga", "Ga", "Ga", "Ga", "Ga", "O", "O", "O", "O", "O", "O", "Ga", "Ga", "Ga", "Ga", "Ga", "Ga", "O", "O", "O", "O", "O", "O", "O", "O", "O", "O", "O", "O", "Ga", "Ga", "Ga", "Ga", "Ga", "Ga", "O", "O", "O", "O", "O", "O", "Ga", "Ga", "Ga", "Ga", "Ga", "Ga", "O", "O", "O", "O", "O", "O", "O", "O", "O", "O", "O", "O", "Ga", "Ga", "Ga", "Ga", "Ga", "Ga", "O", "O", "O", "O", "O", "O", "Ga", "Ga", "Ga", "Ga", "Ga", "Ga", "O", "O", "O", "O", "O", "O", "O", "O", "O", "O", "O", "O", "Ga", "Ga", "Ga", "Ga", "Ga", "Ga", "O", "O", "O", "O", "O", "O", "Ga", "Ga", "Ga", "Ga", "Ga", "Ga", "O", "O", "O", "O", "O", "O", "Bi", "Bi", "Bi", "Bi", "Pt", "Pt", "Pt", "Pt", "Bi", "Bi", "Bi", "Bi", "Pt", "Pt", "Pt", "Pt", "Bi", "Bi", "Bi", "Bi"], "cartesian_positions_angstrom": [[-2.256, 4.432, -16.317], [-6.843, 4.433, -16.316], [-6.846, 1.455, -16.315], [-2.253, 1.456, -16.315], [-9.108, 0.041, -15.265], [-4.549, 0.035, -15.007], [-3.003, 2.944, -14.104], [-6.098, 2.944, -14.105], [-4.558, 1.682, -10.966], [-7.607, 1.683, -10.961], [-1.509, 1.683, -10.961], [-7.607, 4.202, -10.94], [-4.558, 4.203, -10.946], [-1.509, 4.202, -10.94], [-6.083, 2.94, -10.724], [-3.033, 2.94, -10.724], [-9.115, 2.94, -10.692], [-7.599, 0.044, -10.072], [-4.558, 0.043, -10.076], [-1.516, 0.044, -10.072], [-6.078, 0.057, -9.014], [-3.038, 0.057, -9.014], [-9.115, 0.058, -9.006], [-6.079, 2.916, -8.822], [-3.036, 2.916, -8.822], [-9.115, 2.916, -8.8], [-4.558, 2.949, -7.806], [-1.524, 2.95, -7.792], [-7.591, 2.95, -7.792], [-6.075, 5.765, -7.06], [-3.04, 5.765, -7.06], [-0.0, 5.763, -7.057], [-4.558, 4.564, -6.952], [-7.593, 4.566, -6.944], [-1.521, 4.566, -6.944], [-4.557, 1.346, -6.866], [-1.521, 1.344, -6.862], [-7.593, 1.344, -6.862], [-3.04, 0.164, -5.036], [-0.0, 0.165, -5.035], [-6.075, 0.164, -5.036], [-3.038, 2.77, -4.931], [0.0, 2.77, -4.931], [-6.076, 2.77, -4.931], [-1.519, 1.561, -4.864], [-7.596, 1.561, -4.864], [-4.557, 1.561, -4.864], [-3.038, 4.38, -4.054], [0.0, 4.38, -4.054], [-6.076, 4.38, -4.054], [-1.519, 4.423, -3.02], [-7.596, 4.423, -3.02], [-4.557, 4.423, -3.02], [-1.519, 1.426, -2.931], [-7.596, 1.426, -2.931], [-4.557, 1.426, -2.931], [0.0, 1.469, -1.897], [-6.076, 1.469, -1.897], [-3.038, 1.469, -1.897], [-1.519, 4.288, -1.087], [-7.596, 4.288, -1.087], [-4.557, 4.288, -1.087], [0.0, 3.079, -1.02], [-6.076, 3.079, -1.02], [-3.038, 3.079, -1.02], [0.0, 5.69, -0.913], [-6.076, 5.69, -0.913], [-3.038, 5.69, -0.913], [-1.519, 4.504, 0.913], [-7.596, 4.504, 0.913], [-4.557, 4.504, 0.913], [-1.519, 1.308, 1.02], [-7.596, 1.308, 1.02], [-4.557, 1.308, 1.02], [0.0, 0.099, 1.087], [-6.076, 0.099, 1.087], [-3.038, 0.099, 1.087], [-1.519, 2.918, 1.897], [-7.596, 2.918, 1.897], [-4.557, 2.918, 1.897], [0.0, 2.961, 2.931], [-6.076, 2.961, 2.931], [-3.038, 2.961, 2.931], [0.0, 5.772, 3.02], [-6.076, 5.772, 3.02], [-3.038, 5.772, 3.02], [-7.596, 0.006, 4.054], [-4.557, 0.006, 4.054], [-1.519, 0.006, 4.054], [0.0, 2.826, 4.864], [-6.076, 2.826, 4.864], [-3.038, 2.826, 4.864], [-7.596, 1.616, 4.931], [-4.557, 1.616, 4.931], [-1.519, 1.616, 4.931], [-7.595, 4.222, 5.036], [-4.556, 4.222, 5.037], [-1.521, 4.222, 5.037], [-6.074, 3.042, 6.863], [-0.002, 3.042, 6.862], [-3.038, 3.04, 6.868], [-6.074, 5.628, 6.947], [-0.001, 5.628, 6.946], [-3.038, 5.63, 6.955], [-7.595, 4.43, 7.059], [-1.52, 4.428, 7.062], [-4.556, 4.428, 7.062], [-6.071, 1.436, 7.794], [-0.004, 1.436, 7.793], [-3.038, 1.436, 7.809], [-7.595, 1.469, 8.804], [-1.516, 1.47, 8.823], [-4.559, 1.47, 8.826], [-7.595, 4.327, 9.009], [-1.518, 4.327, 9.016], [-4.558, 4.327, 9.017], [-9.111, 4.341, 10.074], [-6.079, 4.341, 10.076], [-3.038, 4.341, 10.078], [-7.595, 1.445, 10.695], [-1.513, 1.446, 10.725], [-4.562, 1.445, 10.729], [-6.087, 0.182, 10.945], [-9.104, 0.182, 10.944], [-3.036, 0.182, 10.948], [-9.104, 2.702, 10.965], [-6.087, 2.702, 10.967], [-3.037, 2.703, 10.97], [-1.415, 1.362, 14.115], [-4.513, 1.361, 14.113], [-2.965, 4.268, 15.017], [-7.522, 4.264, 15.267], [-5.263, 2.851, 16.324], [-0.67, 5.68, 16.325], [-0.668, 2.851, 16.326], [-5.261, 5.68, 16.325], [-7.522, 1.358, 17.425], [-2.965, 1.363, 17.373], [-0.658, 4.266, 18.827], [-5.27, 4.266, 18.826], [-2.964, 2.812, 19.854], [-7.522, 2.814, 19.983], [-2.965, 5.722, 19.853], [-7.521, 5.712, 19.988], [-0.712, 1.36, 21.013], [-5.216, 1.36, 21.013], [-2.964, 4.266, 22.413], [-7.522, 4.261, 22.466]]}}], "notes_on_the_results": {"notes": ["the search could add or remove atoms at the chemical potentials given, as if from a reservoir, and the interface energy includes what that gained; had the two crystals been their only source, with pure elements left over, the same cells would give 1.23 J/m², or less if those elements reacted in turn", "the valence edge is the highest level on the k-mesh, without spin–orbit coupling, so the gap and the hole barrier may be a little over this method's converged values"]}, "run_times": ["structure search with the learned potential PET-MAD (148 atoms): 952 s on 16 vCPUs (AMD EPYC).", "r²SCAN relaxation (148 atoms): 203 s on 16 vCPUs (Intel Xeon).", "r²SCAN single point (148 atoms): 934 s on 16 vCPUs (AMD EPYC)."]}